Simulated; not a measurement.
{"formula": "CoPS", "space_group": "P2_13", "property": "effective masses", "method": {"name": "r²SCAN without spin–orbit coupling or phonons, as the bare bands' conductivity masses, averaged over each edge's carriers at 300 K", "program": "The DFT code and BoltzTraP2 26.3.1"}, "notes": ["The distance to the next band is the least at one k-point, among the states within 0.1 eV of the edge.", "Coordinates of k are in the reciprocal axes of the conventional cell.", "The remaining notes are on the crystal's structure and ground state.", "The gap in r²SCAN is typically 20 to 30% too narrow, by our tests."], "caution": "Some of these results are doubtful; see the notes after them.", "values": {"electron_mass_mₑ": 3.3, "electron_density_of_states_mass_mₑ": 9.4, "effective_density_of_conduction_states_at_300_K_per_cm3": 7.3e+20, "conduction_bottom_at": "near k = (0.2, 0, 0)", "distance_to_the_next_conduction_band_eV": 0.0, "hole_mass_mₑ": 0.55, "hole_density_of_states_mass_mₑ": 2.9, "effective_density_of_valence_states_at_300_K_per_cm3": 1.2e+20, "valence_top_at": "near k = (0.38, 0.37, 0)", "distance_to_the_next_valence_band_eV": 0.09}, "structure": {"cell": {"a": 5.405}, "sites": [["Co", "4a", 0.2526, 0.2526, 0.2526], ["P", "4a", 0.8645, 0.8645, 0.8645], ["S", "4a", 0.6348, 0.6348, 0.6348]], "relaxed_in": "r²SCAN", "starting_structure": "a calculated one from the Materials Project"}, "ground_state": {"method": "r²SCAN", "program": "dft", "energy_above_hull_meV_per_atom": 16, "magnetic_order": "none"}, "notes_on_the_results": {"notes": ["The remaining notes are on the crystal's structure and ground state.", "The crystal lies 16 meV per atom above another structure of this formula, one built by analogy with a form of FePS, in space group P2_1/c."], "on_the_method": {"known_error": "We have no test on bands as narrow as its electrons', whose masses depend strongly on the functional, and whose real carriers often hop as small polarons."}}, "run_times": {"this_property": ["r²SCAN single point with band energies, 2 runs (12 atoms, 54 k-points): 6 s (bands at 2 k-points) and 10 s (bands at 35 k-points) on 4 vCPUs (AMD EPYC).", "r²SCAN single point with band energies, 5 runs (12 atoms, 54 k-points): from 12 s (bands at 243 k-points) to 28 s (bands at 320 k-points) on 16 vCPUs (AMD EPYC), summing to 83 s.", "BoltzTraP2, band interpolation and Boltzmann transport (12 atoms, 8 bands, 662 irreducible k-points): 31 s on 4 vCPUs (Intel Xeon).", "Together these used 25 vCPU-minutes."]}}